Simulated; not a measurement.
{"material": "amorphous SiO₂/largely crystalline HfO₂ with an oxide layer of 50% Mg and 50% Sm", "family": "dipole layers between amorphous silica and largely crystalline hafnia", "design": {"dopant": "Mg", "codopant": "Sm", "share": 50}, "added_cations_1e14_per_cm2": {"Mg": 3.63, "Sm": 3.63}, "method": "Learned potentials made this structure. NEP89 quenched the two films, and PET-MAD relaxed them, and then, with every mass set to 25 u, melted the middle of the stack at 5000 K, held it at 3200 K for 4.5 ps, cooled it to 1400 K in 9 ps and then to 100 K, and relaxed it. r²SCAN in our DFT code at 500 eV (PAW, Γ point, dipole correction) then relaxed it for up to 12 steps, towards 0.12 eV/Å. Atoms tagged 0 stayed where the potentials put them, and those tagged 2 moved as one body. The undoped stacks' and crystalline oxides' values were calculated beforehand in our DFT code, with the same PAW files. A threshold shift is the vacuum step of a blank, which is the same stack with a layer of HfO₂, less this stack's. The learned potential is poor for open 4f shells, so it melted Y in place of Sm, and only the DFT relaxation tells the two apart. There Sm is trivalent, with its 4f electrons held in the core, so their levels are left out of the gap.", "check_against_measurements": "This method missed its check: for six elements, differences between mean shifts were 0.32 V off, where 0.25 was allowed and predicting no change gives 0.44. That supports a large change's direction, and not its size. The other quantities are unchecked. No measured shift was compared for Sm.", "limits": "There is no silicon channel, gate metal or fixed charge, and the layer was put at the interface by hand. The potentials have no explicit long-range electrostatics. PET-MAD's energies favour large dipoles more than r²SCAN's do, so it probably exaggerates differences between layers. The slab's free faces can set its gap. The melt's height is fixed by an assumed volume for each oxide, which the added thickness mostly repeats.", "note": "This is one small glass. Its step scatters from glass to glass by 0.6 to 1.2 V, depending on the layer, so only the mean of many is a prediction. A state's shares are as our DFT code divides it among the atoms, and another division would give other shares.", "caution": "Some of these results are doubtful; see the notes after them.", "zero_of_the_shifts": "The blank only adds HfO₂ to HfO₂, which should shift nothing, yet its vacuum step lies 0.26 ± 0.05 V from that of the stack with no layer, for an unknown cause. So the zero of these shifts is unsure by about that much, and those from the blank were mostly more negative than the measured ones.", "threshold_shift_of_all_cells_V": {"mean": -0.436, "standard_error": 0.072, "cells": 128, "mean_from_the_stack_with_no_layer": -0.172}, "r2SCAN": {"vacuum_step_hafnia_less_silica_eV": -1.849, "slab_gap_eV": 4.155, "highest_filled_state_shares": {"O": 0.95, "Si": 0.03, "Hf": 0.01, "Mg": 0.01, "Sm": 0.0}, "lowest_empty_state_shares": {"O": 0.4, "Si": 0.0, "Hf": 0.6, "Mg": 0.0, "Sm": 0.0}, "threshold_shift_V": 0.427, "largest_force_left_eV_per_angstrom": 0.041, "dopants": {"Mg": {"effective_coordination_number": 4.47, "oxygen_bond_angstrom": 2.027, "share_of_its_oxygens_on_Si": 0.5, "share_of_its_oxygens_on_Hf": 0.61}, "Sm": {"effective_coordination_number": 5.35, "oxygen_bond_angstrom": 2.329, "share_of_its_oxygens_on_Si": 0.43, "share_of_its_oxygens_on_Hf": 0.76}}, "Si_O_Si_bridges": 42, "oxygens_on_one_Si": 13, "O_O_bonds": 0}, "structure_from_the_learned_potentials": {"cell_angstrom": [10.5, 10.5, 29.0], "elements": "O O Si O O O O O O Si Si O Si Si Si O O O Si O O O Si O O O Si Si O O Si O O O Si O Si O O Si O O O O O Si O Si O Si Si O O Si Si Si O O O O O Si O O O O Si Si O O O O Hf Hf O Hf O O Hf O Hf O O Hf Hf O Hf O Hf O O O O O O Hf O O O O O Hf O Hf O O Hf Hf O O Hf O O O O O O O O O Hf O O O O Hf O O Hf Hf Hf O O Hf O Hf Hf O O O O O Hf O Mg O O O O O O Mg Mg Sm O O Mg O O Sm Sm Sm", "tags": "100001000111110101000100000111101001000111011101100111001001000100101010111212121111222121222211111122111121212122212122121122121111222222221122111111111111111111", "positions_angstrom": [[5.203, 4.312, 10.366], [2.27, 1.735, 8.586], [4.449, 5.534, 6.388], [8.019, 7.15, 5.396], [8.524, 3.012, 6.62], [0.725, 4.411, 10.578], [5.318, 6.712, 5.647], [0.569, 9.319, 8.836], [6.514, 10.289, 7.886], [3.038, 0.805, 9.73], [0.459, 7.643, 12.297], [5.748, 8.507, 9.809], [2.611, 1.961, 12.596], [5.196, 0.908, 11.778], [6.81, 8.898, 8.703], [7.866, 8.674, 14.825], [5.598, 1.404, 6.023], [8.33, 9.062, 9.34], [6.651, 0.181, 6.288], [6.735, 7.722, 7.593], [9.37, 0.597, 8.039], [7.943, 2.728, 14.489], [8.494, 4.187, 7.733], [1.124, 5.967, 8.511], [9.398, 8.479, 7.087], [2.342, 7.92, 7.365], [1.857, 1.486, 6.998], [9.839, 3.555, 10.414], [4.557, 1.132, 10.299], [3.349, 5.403, 15.224], [9.198, 5.087, 12.923], [7.057, 4.287, 8.433], [5.203, 3.455, 15.204], [2.818, 5.676, 6.294], [5.484, 4.293, 8.778], [3.904, 0.864, 12.865], [4.62, 2.615, 6.521], [8.17, 0.663, 5.851], [8.886, 5.684, 7.317], [5.494, 8.533, 11.402], [10.401, 9.169, 12.279], [3.965, 8.434, 11.809], [1.88, 10.378, 6.766], [6.015, 10.03, 11.892], [9.853, 2.07, 10.923], [1.451, 5.758, 10.101], [4.791, 5.529, 7.984], [4.03, 4.19, 14.346], [6.272, 2.003, 12.345], [1.972, 9.331, 8.0], [1.638, 6.504, 7.045], [8.862, 4.472, 11.447], [3.078, 3.113, 11.529], [3.922, 4.49, 11.352], [9.27, 1.555, 6.716], [6.573, 7.714, 5.974], [0.916, 7.1, 10.852], [0.367, 1.914, 6.439], [4.869, 4.063, 5.788], [3.04, 2.886, 14.066], [4.868, 2.918, 8.122], [9.285, 6.987, 6.434], [3.149, 9.836, 8.991], [4.409, 4.858, 12.876], [9.59, 3.572, 8.761], [6.321, 9.27, 5.501], [7.184, 1.54, 13.642], [9.541, 9.507, 8.343], [2.137, 0.819, 11.081], [3.066, 2.214, 6.201], [2.997, 5.574, 10.578], [0.346, 6.641, 6.043], [8.393, 4.558, 19.342], [10.071, 7.112, 18.083], [9.943, 0.521, 19.886], [3.032, 0.76, 22.067], [10.304, 2.701, 16.128], [8.282, 9.851, 21.588], [4.668, 4.767, 19.455], [6.53, 7.446, 23.602], [9.712, 1.967, 17.803], [0.987, 0.646, 17.714], [10.468, 7.828, 16.234], [10.029, 2.138, 14.279], [10.031, 6.007, 22.078], [3.028, 4.633, 23.552], [8.285, 3.342, 23.175], [2.638, 7.924, 15.992], [4.783, 8.594, 23.172], [6.432, 0.484, 19.856], [1.283, 7.123, 21.786], [4.78, 1.878, 21.782], [4.782, 7.125, 21.784], [3.03, 9.884, 23.535], [6.465, 7.469, 12.129], [8.164, 10.058, 19.466], [2.793, 0.017, 15.358], [8.334, 0.392, 17.637], [10.428, 0.076, 15.129], [1.105, 1.589, 13.115], [10.03, 7.445, 23.601], [3.032, 6.006, 22.078], [3.089, 0.599, 19.866], [1.454, 4.577, 19.343], [8.368, 5.841, 17.744], [3.115, 3.41, 19.011], [6.531, 6.01, 22.075], [4.804, 1.501, 19.037], [10.036, 2.193, 23.595], [7.914, 5.384, 13.905], [8.282, 8.597, 23.173], [5.811, 3.157, 19.252], [8.287, 4.602, 21.595], [1.286, 1.877, 21.776], [1.277, 9.849, 21.588], [10.274, 3.307, 19.235], [6.534, 9.889, 23.544], [2.942, 5.828, 19.992], [4.787, 9.85, 21.589], [10.036, 4.635, 23.553], [1.318, 10.259, 19.487], [3.032, 2.19, 23.602], [6.663, 5.713, 19.917], [0.987, 8.59, 18.571], [4.777, 4.599, 21.596], [4.781, 3.342, 23.177], [8.094, 3.224, 17.83], [6.532, 4.636, 23.546], [6.85, 7.205, 14.03], [1.253, 9.678, 16.28], [4.509, 7.083, 16.312], [4.978, 5.86, 17.866], [8.28, 7.126, 21.784], [10.034, 0.758, 22.069], [6.532, 2.196, 23.598], [1.282, 8.593, 23.173], [6.532, 0.76, 22.07], [3.034, 7.443, 23.604], [10.031, 9.887, 23.543], [8.283, 1.877, 21.782], [5.016, 0.98, 17.198], [10.03, 5.85, 19.875], [1.284, 3.342, 23.174], [1.282, 4.598, 21.593], [0.239, 0.516, 11.503], [5.105, 8.231, 14.654], [8.604, 0.782, 13.288], [9.788, 6.637, 12.861], [1.59, 7.558, 13.482], [6.12, 6.09, 15.542], [6.154, 0.768, 14.636], [9.302, 9.556, 13.897], [4.287, 1.493, 15.316], [6.66, 9.964, 16.294], [8.37, 8.241, 18.814], [10.267, 4.167, 13.756], [6.761, 6.993, 18.353], [5.717, 8.353, 17.369], [0.984, 5.631, 17.647], [3.306, 9.02, 13.739], [7.182, 4.242, 15.896], [1.288, 6.258, 15.341]]}, "structure_after_r2SCAN": {"cell_angstrom": [10.5, 10.5, 29.0], "elements": "O O Si O O O O O O Si Si O Si Si Si O O O Si O O O Si O O O Si Si O O Si O O O Si O Si O O Si O O O O O Si O Si O Si Si O O Si Si Si O O O O O Si O O O O Si Si O O O O Hf Hf O Hf O O Hf O Hf O O Hf Hf O Hf O Hf O O O O O O Hf O O O O O Hf O Hf O O Hf Hf O O Hf O O O O O O O O O Hf O O O O Hf O O Hf Hf Hf O O Hf O Hf Hf O O O O O Hf O Mg O O O O O O Mg Mg Sm O O Mg O O Sm Sm Sm", "tags": "100001000111110101000100000111101001000111011101100111001001000100101010111212121111222121222211111122111121212122212122121122121111222222221122111111111111111111", "positions_angstrom": [[5.169, 4.323, 10.357], [2.27, 1.735, 8.586], [4.449, 5.534, 6.388], [8.019, 7.15, 5.396], [8.524, 3.012, 6.62], [0.658, 4.43, 10.613], [5.318, 6.712, 5.647], [0.569, 9.319, 8.836], [6.514, 10.289, 7.886], [3.012, 0.796, 9.709], [0.294, 7.641, 12.166], [5.686, 8.548, 9.744], [2.492, 1.97, 12.492], [5.1, 0.877, 11.746], [6.81, 8.898, 8.703], [7.697, 8.577, 14.639], [5.598, 1.404, 6.023], [8.329, 9.06, 9.344], [6.651, 0.181, 6.288], [6.735, 7.722, 7.593], [9.37, 0.597, 8.039], [7.846, 2.76, 14.281], [8.494, 4.187, 7.733], [1.124, 5.967, 8.511], [9.398, 8.479, 7.087], [2.342, 7.92, 7.365], [1.857, 1.486, 6.998], [9.78, 3.57, 10.408], [4.514, 1.126, 10.264], [3.129, 5.364, 15.116], [9.05, 5.1, 12.842], [7.057, 4.287, 8.433], [4.967, 3.389, 15.135], [2.818, 5.676, 6.294], [5.484, 4.293, 8.778], [3.808, 0.915, 12.827], [4.62, 2.615, 6.521], [8.17, 0.663, 5.851], [8.886, 5.684, 7.317], [5.306, 8.492, 11.298], [10.269, 9.17, 12.145], [3.758, 8.411, 11.594], [1.88, 10.378, 6.766], [5.821, 9.948, 11.921], [9.778, 2.098, 10.957], [1.398, 5.754, 10.09], [4.791, 5.529, 7.984], [3.843, 4.166, 14.268], [6.205, 1.971, 12.208], [1.972, 9.331, 8.0], [1.638, 6.504, 7.045], [8.742, 4.471, 11.376], [3.006, 3.106, 11.424], [3.862, 4.481, 11.302], [9.27, 1.555, 6.716], [6.573, 7.714, 5.974], [0.791, 7.105, 10.745], [0.367, 1.914, 6.439], [4.869, 4.063, 5.788], [2.816, 2.917, 13.945], [4.868, 2.918, 8.122], [9.285, 6.987, 6.434], [3.149, 9.836, 8.991], [4.319, 4.835, 12.835], [9.59, 3.572, 8.761], [6.321, 9.27, 5.501], [7.078, 1.535, 13.523], [9.541, 9.507, 8.343], [2.077, 0.805, 11.042], [3.066, 2.214, 6.201], [2.934, 5.593, 10.579], [0.346, 6.641, 6.043], [8.147, 4.477, 19.186], [9.8, 7.041, 17.876], [9.68, 0.426, 19.709], [2.75, 0.656, 21.873], [10.09, 2.635, 16.007], [8.0, 9.748, 21.394], [4.38, 4.658, 19.252], [6.248, 7.343, 23.407], [9.497, 1.873, 17.679], [0.744, 0.555, 17.568], [10.2, 7.761, 16.063], [9.894, 2.092, 14.144], [9.749, 5.904, 21.884], [2.746, 4.53, 23.358], [8.003, 3.239, 22.98], [2.395, 7.888, 15.839], [4.501, 8.491, 22.978], [6.174, 0.385, 19.67], [1.001, 7.02, 21.592], [4.498, 1.774, 21.587], [4.5, 7.022, 21.589], [2.747, 9.78, 23.341], [6.202, 7.354, 12.002], [7.903, 9.965, 19.276], [2.581, 0.031, 15.277], [8.129, 0.32, 17.482], [10.265, 0.025, 14.965], [0.992, 1.564, 13.02], [9.748, 7.342, 23.407], [2.75, 5.903, 21.884], [2.807, 0.502, 19.692], [1.183, 4.505, 19.156], [8.092, 5.736, 17.562], [2.805, 3.335, 18.804], [6.249, 5.906, 21.881], [4.535, 1.381, 18.869], [9.753, 2.089, 23.4], [7.763, 5.39, 13.805], [8.0, 8.494, 22.979], [5.511, 3.049, 19.064], [8.005, 4.498, 21.401], [1.004, 1.774, 21.582], [0.995, 9.745, 21.394], [10.033, 3.222, 19.101], [6.252, 9.786, 23.35], [2.669, 5.751, 19.799], [4.505, 9.746, 21.395], [9.754, 4.532, 23.358], [1.05, 10.14, 19.318], [2.75, 2.086, 23.407], [6.385, 5.61, 19.743], [0.717, 8.468, 18.427], [4.495, 4.496, 21.401], [4.499, 3.239, 22.982], [7.86, 3.096, 17.75], [6.25, 4.532, 23.352], [6.628, 7.14, 13.892], [1.061, 9.614, 16.13], [4.242, 7.032, 16.176], [4.734, 5.722, 17.664], [7.998, 7.023, 21.59], [9.752, 0.654, 21.874], [6.25, 2.092, 23.403], [1.0, 8.489, 22.978], [6.25, 0.657, 21.875], [2.752, 7.34, 23.41], [9.749, 9.784, 23.349], [8.001, 1.774, 21.587], [4.764, 0.89, 17.042], [9.754, 5.782, 19.696], [1.002, 3.238, 22.98], [1.0, 4.494, 21.399], [0.159, 0.499, 11.405], [4.939, 8.256, 14.591], [8.466, 0.728, 13.19], [9.61, 6.656, 12.733], [1.411, 7.515, 13.338], [5.858, 6.052, 15.377], [6.029, 0.82, 14.527], [9.132, 9.489, 13.757], [4.096, 1.47, 15.189], [6.423, 9.825, 16.135], [8.086, 8.161, 18.593], [10.151, 4.234, 13.704], [6.476, 6.889, 18.205], [5.379, 8.259, 17.319], [0.675, 5.535, 17.459], [3.103, 9.027, 13.583], [6.989, 4.19, 15.819], [0.961, 6.068, 15.111]]}, "notes_on_the_results": {"known_limit": "Where our DFT code holds a lanthanide's 4f shell in the core, it uses pslibrary's PAW files with an added f projector. That projector was set by agreement with VASP, so a repeat in VASP isn't wholly independent. "}, "run_times": ["melt and quench of 2 cells with the learned potential PET-MAD, 64 runs (162 atoms): 2,073 to 5,385 s each on 4 vCPUs (AMD EPYC, Intel Xeon).", "r²SCAN relaxation in our DFT code, 128 runs (162 atoms): 126 to 837 s each on 16 vCPUs (AMD EPYC, Intel Xeon).", "HSE06 single point in our DFT code, 4 runs (162 atoms): 454 to 574 s each on 16 vCPUs (AMD EPYC)."]}